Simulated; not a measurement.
{"step": "hfac* + N2H4* → Hhfac* + NH2NH*", "abbreviations": {"Hhfac": "hexafluoroacetylacetone (enol), C5H2O2F6", "hfac": "hexafluoroacetylacetonate, C5HO2F6"}, "face": "Rh(211)", "about": "Part of a network of reactions for the thermal atomic layer deposition of Rh on itself. The slab was cut from the crystal at rev-vdW-DF2's lattice (a = 3.811 Å), and is 8.4 Å thick, with its lowest 50% of atoms held. It has (111) terraces three atoms wide, between (100) steps. In rev-vdW-DF2's tests of this slab with Cl, CO and an adatom, a finer k-mesh than the energies' moved an energy of adsorption by up to 0.02 eV (1.3%), a wider cell (where the site was the same) by 0.006 eV (0.4%), and more held layers by 0.03 eV (1.7%), where the percentages are of those energies' mean size. The clean slab has no moment in rev-vdW-DF2, but r²SCAN+rVV10 has a magnetic state that is 2 meV an atom lower, which isn't used.", "method": "Plane-wave PAW DFT in our DFT code. rev-vdW-DF2 made the structures and vibrations, from starts that learned potentials proposed, and r²SCAN+rVV10, optB88-vdW and RPBE are single points on those structures. optB88-vdW is close kin to rev-vdW-DF2, so their agreement shows little, and RPBE has no dispersion, so it binds large fragments too weakly. A star marks what is adsorbed. Each fragment is alone in its cell on a clean face, where a film that grows is crowded and rough. Energies are electronic, with no zero-point energy unless they say so. The slab is Rh120, with its lowest 60 atoms held, in a cell of 1.78 nm² by 25 Å, with a dipole correction. Its k-mesh is 2×2 shifted for structures and 2×2 shifted for energies, which are extrapolated from a Gaussian smearing of 0.2 eV. Each energy had a search for lower electronic states. rev-vdW-DF2's also tested for a magnet, and the other methods have spin only where it found one. Wavenumbers are with the slab held still, so by the reduced mass the stretch of a bond to one of its atoms is too low, by up to about half where that atom is much the lighter. Reactants and products are each at their lowest found, and apart, from runs that aren't among those timed here. Atoms count as bonded within 1.22 times the sum of their covalent radii plus 0.1 Å, and hollows of different stacking aren't told apart.", "search": "The learned potential PET-MAD began 18 scans and 40 guesses with the bonds half made, and refined the lowest, which it also tried at 24 other places. Another learned potential climbed from 32 copies of the lowest tops. DFT tried 3 of the lowest paths, and a lower one may exist. Moves between sites and conformers are taken to be faster than the step. One calculator jumped between all these structures, which is the likely cause of any warning on its trajectory's energy.", "known_errors": ["Against 15 barriers of small molecules on Ru, Rh, Ir and NiAl, derived from measurements (three are those of functionals that match molecular beams, one of them RPBE), the mean absolute error was 0.41 eV (46% of the mean size) in rev-vdW-DF2, 0.50 (55%) in r²SCAN+rVV10, 0.35 (39%) in optB88-vdW and 0.16 (18%) in RPBE. On average rev-vdW-DF2 put the 7 from the gas 0.56 eV (77%) too low, the 5 splittings on the surface 0.29 eV (31%) too low and the 3 recombinations 0.28 eV (22%) too high. In rev-vdW-DF2, 29 differences between them of over 0.2 eV (0.87 on average) were 58% off, and 86% had the right sign. So rev-vdW-DF2 missed our pass mark (0.2 eV and 25%, with differences under 50% off and 85% right in sign). RPBE met it. Trends between faces are barely tested. No measured case had a halogen, a precursor or a large ligand, or was on Mo or a silicide.", "A random 162 steps were searched again on PET-MAD alone, about three times as hard and from another seed. In rev-vdW-DF2 its top was over 0.1 eV lower (about 14% of a typical barrier) in 24, and that much higher in 11. Only 10 of the lower ones were converged saddles that lead to the products, and those were at most 0.5 eV lower.", "As a test of the program alone, VASP made r²SCAN+rVV10 single points on the same structures for 1099 steps of smaller fragments without spin. Its barriers differed from our DFT code's by a mean 0.004 eV (0.6% of their mean size), and by at most 0.03."], "outcome": "The top is a saddle that was converged on DFT's forces, with a negative curvature along its mode. DFT relaxations from its two sides gave the structures before and after it. Those could stop at 0.05 eV/Å, so either may be a shelf and no true minimum.", "top_above_the_reactants_eV": {"rev-vdW-DF2": 0.37, "r²SCAN+rVV10": 0.46, "optB88-vdW": 0.32, "RPBE": 0.14, "range": "0.32 eV, 99% of their mean size (0.14 eV without RPBE)"}, "reaction_energy_eV": {"rev-vdW-DF2": -0.22, "r²SCAN+rVV10": -0.2, "optB88-vdW": -0.21, "RPBE": -0.44, "range": "0.24 eV, 90% of their mean size (0.02 eV without RPBE)", "signs": "agree"}, "rates": {"about": "By transition-state theory, at kT/h over the highest in free energy of the top and the two sides, with no tunnelling, diffusion or count of equivalent paths. Where two fragments meet, a constant is per site, and is to be multiplied by both coverages. The adsorbate's atoms vibrate harmonically on a rigid slab, with imaginary modes and those under 50 cm⁻¹ raised to that, which understates the entropy of what is loosely bound.", "°C": [200, 300, 400], "forward": {"rev-vdW-DF2_zero_point_change_to_the_top_eV": -0.09, "rev-vdW-DF2_prefactor_over_the_top_at_300_°C_per_s": "1.8e+12", "log10_rate_constant_per_s": {"rev-vdW-DF2": [9.3, 9.8, 10.2], "r²SCAN+rVV10": [8.3, 9.0, 9.5], "optB88-vdW": [9.8, 10.2, 10.6], "RPBE": [11.7, 11.8, 11.9], "range": [3.4, 2.8, 2.4], "range_without_RPBE": [1.5, 1.2, 1.1]}}, "backward": {"rev-vdW-DF2_zero_point_change_to_the_top_eV": -0.09, "rev-vdW-DF2_prefactor_over_the_top_at_300_°C_per_s": "8.0e+12", "log10_rate_constant_per_s": {"rev-vdW-DF2": [7.5, 8.5, 9.2], "r²SCAN+rVV10": [6.7, 7.8, 8.6], "optB88-vdW": [8.1, 9.0, 9.6], "RPBE": [7.6, 8.5, 9.2], "range": [1.4, 1.2, 1.0], "range_without_RPBE": [1.4, 1.2, 1.0]}}}, "in_rev-vdW-DF2": {"apart": {"hfac*": "O to 2 Rh (×2); C to 1 Rh (×3)", "N2H4*": "N to 1 Rh (×2)", "NH2NH*": "N to 2 Rh; N to 1 Rh", "Hhfac*": "O to 1 Rh; C to 1 Rh (×3)"}, "along_the_path": {"before": {"eV_against_the_top_on_the_structures_mesh": -0.62, "parting_N15–H16_Å": 1.04, "forming_O6–H16_Å": 1.87, "bonded": "O to 1 Rh (×2); C to 1 Rh (×3); N to 1 Rh (×2)"}, "top": {"eV_against_the_top_on_the_structures_mesh": 0.0, "parting_N15–H16_Å": 1.5, "forming_O6–H16_Å": 1.09, "bonded": "O to 1 Rh; C to 1 Rh (×3); N to 1 Rh (×2)"}, "after": {"eV_against_the_top_on_the_structures_mesh": -0.02, "parting_N15–H16_Å": 1.78, "forming_O6–H16_Å": 1.02, "bonded": "O to 1 Rh; C to 1 Rh (×3); N to 1 Rh (×2)"}}, "at_the_top": {"bonds_to_the_slab_Å": {"O1–Rh(s)": [2.05], "C2–Rh(s)": [2.12], "C3–Rh(s)": [2.12], "C5–Rh(s)": [2.14], "N15–Rh(s)": [2.08], "N18–Rh(s)": [2.12]}, "own_bonds_Å": {"O1–C2": 1.34, "C2–C3": 1.46, "C3–C5": 1.48, "C5–O6": 1.36, "C5–C7": 1.54, "C7–F8": 1.36, "C7–F9": 1.35, "C7–F10": 1.35, "C2–C11": 1.54, "C11–F12": 1.35, "C11–F13": 1.36, "C11–F14": 1.36, "N15–N18": 1.46}, "bader_charge_e": -0.81, "bader_charges_e": {"O1": -0.97, "C2": 0.6, "C3": -0.09, "C5": 0.53, "O6": -1.07, "C7": 1.74, "F8": -0.61, "F9": -0.65, "F10": -0.64, "C11": 1.75, "F12": -0.63, "F13": -0.62, "F14": -0.65, "N15": -0.67, "N18": -0.67}, "work_function_eV": {"clean": 5.14, "with_it": 5.17}, "d_band_centre_of_the_bonded_atoms_when_clean_eV": -1.66, "largest_move_of_a_slab_atom_Å": 0.16, "wavenumbers_cm-1": "339i 31 41 48 60 66 82 95 140 147 170 186 215 219 231 264 300 332 366 377 416 425 453 467 497 504 528 549 607 612 644 663 667 692 740 790 842 859 967 1020 1051 1062 1067 1083 1091 1110 1142 1178 1188 1234 1270 1334 1349 1388 1539 1758 3037 3277 3333 3370", "structure_Å": "O1 0.00 0.00 2.00; C2 -0.14 -1.33 2.02; C3 1.05 -2.16 1.92; H4 1.98 -1.57 1.91; C5 1.27 -3.61 2.01; O6 0.29 -4.42 2.51; C7 2.65 -3.98 2.57; F8 2.68 -3.73 3.91; F9 3.66 -3.26 2.02; F10 2.94 -5.29 2.41; C11 -1.45 -1.78 2.71; F12 -2.42 -0.86 2.52; F13 -1.24 -1.88 4.05; F14 -1.95 -2.97 2.28; N15 0.18 -6.86 1.85; H16 0.49 -5.49 2.38; H17 0.20 -7.70 2.44; N18 -1.20 -6.61 1.45; H19 -1.82 -7.41 1.65; H20 -1.55 -5.77 1.93; Rh(s) -0.33 0.75 0.12; Rh(s) 0.19 -1.87 -0.01; Rh(s) 0.81 -4.40 0.08; Rh(s) 1.24 -7.17 0.08; Rh(s) -1.11 -6.26 -0.63"}}, "notes": ["Whatever has over nine atoms other than H is in a wider cell than the rest. Each energy is taken against its own cell's clean slab."], "notes_on_the_results": {"doubts": ["The minimum just before the top, with the reactants side by side, lies 0.25 eV below them apart, so the barrier from there is that much higher."]}, "run_times": ["a search for a fragment's poses with the learned potential PET-MAD (134 atoms): 1,360 s on 16 vCPUs (AMD EPYC).", "a search for a step's saddles with the learned potential PET-MAD (140 atoms): 2,131 s on 16 vCPUs (AMD EPYC).", "rev-vdW-DF2 search for a saddle and its ends in our DFT code, with the learned potential PET-MAD choosing the steps (140 atoms): 2,177 s on 16 vCPUs (AMD EPYC).", "rev-vdW-DF2 relaxation of a slab in our DFT code (120 atoms): 124 s on 16 vCPUs (AMD EPYC).", "rev-vdW-DF2 single point on a slab in our DFT code, with a search for lower electronic states, 3 runs (120 to 140 atoms): 351 to 1,853 s each on 16 vCPUs (Intel Xeon).", "r²SCAN+rVV10 single point on a slab in our DFT code, with a search for lower electronic states, 2 runs (120 to 140 atoms): 295 to 319 s each on 16 vCPUs (AMD EPYC).", "optB88-vdW single point on a slab in our DFT code, with a search for lower electronic states, 2 runs (120 to 140 atoms): 85 to 147 s each on 16 vCPUs (AMD EPYC, Intel Xeon).", "RPBE single point on a slab in our DFT code, with a search for lower electronic states, 2 runs (120 to 140 atoms): 96 to 174 s each on 16 vCPUs (AMD EPYC, Intel Xeon).", "searches for saddles and their ends with a learned potential, and not DFT (140 atoms): 25 s on one shared H100.", "rev-vdW-DF2 force constants of an adsorbate by finite differences in our DFT code, 4 runs (140 atoms): 1,415 to 2,082 s each on 16 vCPUs (AMD EPYC, Intel Xeon)."]}